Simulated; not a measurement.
{"formula": "LuNi", "space_group": "Pnma", "property": "relaxed structure and ground state", "method": {"name": "rVV10", "program": "VASP 6.6.1", "in_general": "The crystal is relaxed with density functional theory in VASP, a plane-wave PAW code, using rVV10, a nonlocal van der Waals functional, with spin. DFT starts from a learned potential's guess (PET-MAD or PET-OMat) where that lies near the starting structure, and from the starting structure too where the guess goes far. A few collinear magnetic orders are tried wherever a moment survives, and the relaxation keeps the starting symmetry unless such an order lowers it. All this is at 0 K, for perfectly ordered crystals, without zero-point energy, spin–orbit coupling or a Hubbard U. VASP gives the energies, forces and stresses, and our own optimiser moves the atoms and the cell, with the stress corrected for the finite cutoff."}, "values": {"volume_Å3_per_atom": 18.95, "density_g_per_cm3": 10.24, "formation_energy_eV_per_atom": -0.505, "band_gap_eV": 0.0, "magnetic_order": "none"}, "structure": {"cell": {"a": 6.902, "b": 4.105, "c": 5.35}, "sites": [["Lu", "4c", 0.1793, 0.25, 0.1331], ["Ni", "4c", 0.0378, 0.25, 0.6313]], "relaxed_in": "rVV10", "starting_structure": "a calculated one from the Materials Project", "before_relaxation": {"space_group": "Pnma", "cell": {"a": 6.887, "b": 4.015, "c": 5.297}, "sites": [["Lu", "4c", 0.1798, 0.25, 0.1321], ["Ni", "4c", 0.0355, 0.25, 0.626]]}}, "notes_on_the_results": {"notes": ["Relaxed LuNi: space group Pnma, 8 atoms in the primitive cell, 18.95 Å³ per atom, 10.24 g/cm³", "Neighbours: Lu has 7 Ni at 2.83 to 2.86 Å and 6 Lu (4 at 3.51 and 2 at 3.52 Å). Ni has 2 Ni at 2.54 Å (108° apart) and 7 Lu at 2.83 to 2.86 Å.", "Formation energy: −0.505 eV per atom, from hcp Lu (space group P6_3/mmc) and ferromagnetic fcc Ni (space group Fm-3m).", "Magnetism: no moments. No lower state came from starting with parallel spins.", "Band gap (rVV10): none, so it is a metal. The density of states at the Fermi level, averaged over about 0.1 eV, is 0.65 per eV per atom."]}, "run_times": {"this_calculation": ["VASP, rVV10 single point, 5 runs (8 atoms): from 1.7 min (36 k-points, spin-polarised, light settings) to 16 min (160 k-points, spin-polarised, light settings) on 16 vCPUs, summing to 27 min.", "The learned potential PET-OMat, finite-difference Hessian to precondition DFT's relaxation, 2 runs (8 atoms): 7 to 8 s each on 4 vCPUs (Intel Xeon).", "VASP, rVV10 relaxation, 2 runs (8 atoms): 19 min (120 k-points, 4 steps) and 40 min (280 k-points, 14 steps) on 16 vCPUs (Intel Xeon).", "VASP, rVV10 single point with band energies (8 atoms, 280 k-points, bands at 170 k-points): 7.5 min on 16 vCPUs (Intel Xeon).", "Together these used 25 vCPU-hours."]}}